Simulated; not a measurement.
{"formula": "Sr2Pd3O8", "space_group": "C2/m", "property": "spin–orbit splittings at the band edges", "method": {"name": "r²SCAN with spin–orbit coupling", "program": "dft", "known_error": "In our tests on 11 semiconductors with no atom heavier than tellurium, r²SCAN's split-off energies were typically 5% under the measured ones (in Carrier and Wei, arXiv:cond-mat/0403409), while its gaps are usually too narrow, and its spin splittings have had only one test against measurement (Sakano et al., arXiv:1205.3005)."}, "notes": ["The bands, and so the gap, were made self-consistent with spin–orbit coupling, with no atom moved.", "The crystal has an inversion, which with time reversal keeps every level twofold, so no band's spins are split.", "Coordinates of k are in the reciprocal axes of the conventional cell.", "The remaining notes are on the crystal's structure and ground state.", "In our tests on compounds of Rh, Ir, Pd, Pt or Au with oxygen or a halogen, the gap in r²SCAN was typically 30 to 50% narrower than HSE06's, which may itself be too wide."], "values": {"r²SCAN_gap_without_the_coupling_eV": 1.16, "r²SCAN_gap_with_the_coupling_eV": 1.16, "valence_top_at": "zone-boundary point k = (0, 0, 0.5)", "conduction_bottom_at": "near k = (0, 0.39, 0.5)", "valence_spin_splitting_meV": 0, "valence_spin_splitting_coefficient_α_eV_Å": 0, "conduction_spin_splitting_meV": 0, "conduction_spin_splitting_coefficient_α_eV_Å": 0}, "structure": {"cell": {"a": 11.636, "b": 6.207, "c": 5.277, "beta": 109.78}, "sites": [["Sr", "4i", 0.2788, 0, 0.8339], ["Pd", "2a", 0, 0, 0], ["Pd", "4h", 0, 0.2527, 0.5], ["O", "4i", 0.0931, 0, 0.4021], ["O", "4i", 0.4009, 0, 0.5453], ["O", "8j", 0.1002, 0.2219, 0.8909]], "relaxed_in": "r²SCAN", "starting_structure": "a calculated one from the Alexandria database"}, "ground_state": {"method": "r²SCAN", "program": "dft", "energy_above_hull_meV_per_atom": 0, "magnetic_order": "none"}, "notes_on_the_results": {"notes": ["Without the coupling, neither edge is a threefold level that lies clear of the other bands, so no split-off energy is given."]}, "run_times": {"this_property": ["r²SCAN+SOC single point with band energies (13 atoms, 60 k-points, with a search for the band edges over many further k-points): 13 s on 16 vCPUs (AMD EPYC)."]}}